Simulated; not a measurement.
{"formula": "Sr2Ge3O8", "space_group": "C2/m", "property": "Seebeck coefficient against doping and temperature", "of": {"carriers": "electrons"}, "method": {"name": "Boltzmann equation at a constant relaxation time, on r²SCAN's bands with spin–orbit coupling", "program": "The DFT code and BoltzTraP2 26.3.1"}, "notes": ["BoltzTraP2 interpolated the bands from 253 k-points that symmetry leaves distinct, and misses further points near the edges by about 1 meV.", "Each mass is that of one parabolic band with as many electrons and the same conductivity or Seebeck coefficient.", "The values without an axis are for grains of all orientations side by side. In so low a symmetry the axes are the conductivity's principal ones, which are found anew at each doping and temperature.", "While one sign of carrier conducts, the coefficient depends on how the relaxation time changes with energy, and not on its length. The second set of values has scattering in proportion to the density of states, which in doped crystals missed measurements by more, nearly always falling short, and sometimes had the wrong sign.", "The highest power factor is sought among the dopings of 10¹⁷ to 10²¹ per cm³ that give the coefficient the carriers' own sign, and leave the Fermi level within 0.5 eV of the gap.", "Doping only moves the Fermi level in the static crystal's bands, which is crude at 10²¹ per cm³. Phonon drag and polarons are left out, and whether the crystal can be so doped or so heated isn't calculated.", "The remaining notes are on the crystal's structure and ground state.", "The gap in r²SCAN is typically 20 to 30% too narrow, by our tests."], "caution": "Some of these results are doubtful; see the notes after them.", "values": {"net_doping_per_cm3": [1e+18, 1e+19, 1e+20, 1e+21], "seebeck_coefficient_microvolt_per_K": {"300 K": [-370, -183, -54, null], "600 K": [-460, -266, -102, null], "900 K": [-514, -318, -140, null]}, "seebeck_coefficient_with_scattering_by_density_of_states_microvolt_per_K": {"300 K": [-320, -142, -33, null], "600 K": [-411, -219, -67, null], "900 K": [-463, -268, -98, null]}, "seebeck_coefficient_by_axis_microvolt_per_K": {"best conducting": {"300 K": [-370, -183, -55, null], "600 K": [-461, -267, -103, null], "900 K": [-516, -320, -142, null]}, "second": {"300 K": [-370, -182, -54, null], "600 K": [-460, -265, -101, null], "900 K": [-513, -317, -139, null]}, "third": {"300 K": [-370, -182, -53, null], "600 K": [-460, -265, -101, null], "900 K": [-513, -317, -139, null]}}, "conductivity_over_relaxation_time_1e18_per_ohm_m_s": {"300 K": [0.073, 0.73, 6.8, null], "600 K": [0.071, 0.71, 6.7, null], "900 K": [0.069, 0.69, 6.6, null]}, "conductivity_over_relaxation_time_by_axis_1e18_per_ohm_m_s": {"best conducting": {"300 K": [0.089, 0.89, 8.5, null], "600 K": [0.087, 0.87, 8.4, null], "900 K": [0.085, 0.85, 8.2, null]}, "second": {"300 K": [0.072, 0.71, 6.6, null], "600 K": [0.069, 0.69, 6.5, null], "900 K": [0.067, 0.67, 6.4, null]}, "third": {"300 K": [0.059, 0.58, 5.4, null], "600 K": [0.057, 0.56, 5.3, null], "900 K": [0.055, 0.55, 5.2, null]}}, "fermi_level_above_the_conduction_band_bottom_eV": {"300 K": [-0.04, 0.03, 0.19, null], "600 K": [-0.15, -0.02, 0.18, null], "900 K": [-0.27, -0.08, 0.16, null]}, "conductivity_mass_in_electron_masses": {"300 K": [0.38, 0.39, 0.41, null], "600 K": [0.4, 0.4, 0.42, null], "900 K": [0.41, 0.41, 0.43, null]}, "seebeck_mass_in_electron_masses": {"300 K": [0.38, 0.38, 0.39, null], "600 K": [0.39, 0.39, 0.4, null], "900 K": [0.39, 0.39, 0.4, null]}, "highest_power_factor_over_relaxation_time_1e10_W_per_m_K2_s": {"300 K": 2.6, "600 K": 7.2, "900 K": 13}, "doping_at_that_power_factor_per_cm3": {"300 K": 2e+19, "600 K": 6e+19, "900 K": 1e+20}, "seebeck_coefficient_at_that_power_factor_microvolt_per_K": {"300 K": -129, "600 K": -131, "900 K": -135}, "gap_of_these_bands_eV": 3.51}, "structure": {"cell": {"a": 11.768, "b": 5.973, "c": 4.969, "beta": 109.83}, "sites": [["Sr", "4i", 0.2778, 0, 0.8312], ["Ge", "2a", 0, 0, 0], ["Ge", "4h", 0, 0.2639, 0.5], ["O", "4i", 0.0936, 0, 0.3969], ["O", "4i", 0.3983, 0, 0.5256], ["O", "8j", 0.0904, 0.218, 0.8828]], "relaxed_in": "r²SCAN", "starting_structure": "a calculated one from the Alexandria database"}, "ground_state": {"method": "r²SCAN", "program": "dft", "energy_above_hull_meV_per_atom": 51, "magnetic_order": "none"}, "notes_on_the_results": {"notes": ["The bands have a gap of 3.51 eV, against a gap of 3.51 eV without spin–orbit coupling.", "Within 0.3 eV of their bottom, the conduction bands have minima at Γ (one valley).", "A null Seebeck coefficient at one doping is where the Fermi level would lie over 0.5 eV beyond the gap, which wasn't calculated."], "on_the_method": {"known_error": "In our only tests with gaps over 1 eV in r²SCAN, on three oxides and TiCoSb, whose gaps reach 2.2 eV, it fell short of all 14 measured coefficients, typically by a third."}}, "run_times": {"this_property": ["r²SCAN+SOC single point with band energies, 3 runs (13 atoms, 60 k-points): from 20 s (bands at 78 k-points) to 31 s (bands at 168 k-points) on 16 vCPUs (AMD EPYC), summing to 71 s.", "BoltzTraP2, band interpolation and Boltzmann transport (13 atoms, 11 bands, 253 irreducible k-points): 6 s on 4 vCPUs (AMD EPYC).", "BoltzTraP2, band interpolation and search for valleys (13 atoms, 11 bands, 253 irreducible k-points): 3 s on 4 vCPUs (AMD EPYC).", "Together these used 20 vCPU-minutes."]}}